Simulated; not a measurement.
{"formula": "Rb3Mn2Cl2F5", "space_group": "I4/mmm", "property": "refractive index and optical absorption", "method": {"name": "r²SCAN+U by independent particles, moved to HSE06's gap, without excitons, local fields, phonons or spin–orbit coupling", "program": "dft", "known_error": "We have no test on magnets, and in our tests on 54 other crystals with direct gaps over 1.2 eV, it missed the refractive index measured below the gap by 3% on average."}, "notes": ["In a magnet one shift for all transitions is crude, and those within an ion's own shell, which colour many such crystals, are missing.", "The onsets share the error of HSE06's gap. We have no test on such salts of divalent manganese, and in our tests on ten ionic halides without moments, to which it gave 4 to 6 eV, HSE06 was 1.1 to 2.6 eV narrower than the measured band gap.", "The remaining notes are on the crystal's structure and ground state.", "In our tests on five chlorides and bromides, the gap in r²SCAN with a U was up to 1.5 eV too narrow. We have tested no fluoride, whose gap may be several eV too narrow.", "r²SCAN+U can choose the wrong magnetic order, or give one to a crystal that really has none."], "values": {"refractive_index_at_long_wavelengths": 1.57, "electronic_permittivity": 2.46, "refractive_index_at_589_nm": 1.58, "refractive_index_at_589_nm_by_polarisation": {"across c": 1.57, "along c": 1.6}, "birefringence_at_long_wavelengths": 0.024, "birefringence_at_589_nm": 0.026, "abbe_number": 62, "onset_of_direct_absorption_at_1_per_μm_eV": 6.43, "onset_above_band_gap_eV": 0.82, "onset_of_direct_absorption_at_10_per_μm_eV": 7.32, "direct_absorption_at_589_nm_per_μm": 0, "efficiency_of_an_ideal_solar_cell_0.5_μm_thick_by_direct_absorption_percent": 0.0}, "structure": {"cell": {"a": 4.378, "c": 24.155}, "sites": [["Rb", "2a", 0, 0, 0], ["Rb", "4e", 0, 0, 0.1691], ["Mn", "4e", 0, 0, 0.4137], ["Cl", "4e", 0, 0, 0.3091], ["F", "2b", 0, 0, 0.5], ["F", "8g", 0, 0.5, 0.0843]], "relaxed_in": "r²SCAN+U (U = 1.7 eV on Mn)", "starting_structure": "a calculated one from the Alexandria database"}, "ground_state": {"method": "r²SCAN+U", "program": "dft", "energy_above_hull_meV_per_atom": 16, "magnetic_order": "antiferromagnetic"}, "notes_on_the_results": {"notes": ["Every transition is moved up by 0.91 eV, which makes the least direct gap 5.72 eV, as in HSE06. The band gap in HSE06 is 5.60 eV, and without phonons nothing is absorbed between the two.", "The transition across r²SCAN+U's least direct gap is forbidden or nearly so: its Kane energy 2|p|²/m is under 0.01 eV. The first transition at that point whose mean Kane energy is 1 eV or more lies 1.77 eV higher.", "Direct absorption that is under 1 per μm, but can still matter in a thick piece, begins at the least direct gap of 5.72 eV.", "Some polarisation reaches 1 per μm at 6.04 eV, and at 6.52 eV all of them do, a spread of 0.49 eV. By axis, it is first reached at 6.51 eV across c and 6.04 eV along c.", "Up to 13 eV, the mean ε₂, smoothed by 0.1 eV, has peaks of 1.2 at 7.8 eV, 2.5 at 9.5 eV, 2.3 at 10.5 eV and 3.0 at 12.2 eV."]}, "run_times": {"this_property": ["HSE06 single point with band energies (24 atoms, 15 k-points, bands at 6 k-points, spin-polarised): 38 s on 16 vCPUs (AMD EPYC).", "r²SCAN+U single point with independent-particle optics (24 atoms, 100 k-points, 216 bands, k·p interpolation between the k-points, spin-polarised): 56 s on 16 vCPUs (AMD EPYC).", "r²SCAN+U single point with independent-particle optics (24 atoms, 100 k-points, 1 k-point for the optics, 74 empty bands, spin-polarised): 35 s on 16 vCPUs (Intel Xeon).", "Together these used 34 vCPU-minutes."]}}